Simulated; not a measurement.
{"formula": "Na2MnGeF6", "space_group": "R3", "property": "Bader charges", "method": {"name": "r²SCAN+U (U = 1.7 eV on Mn), with Bader's analysis of the density", "program": "our DFT code", "known_error": "In our tests on over 100 crystals, our DFT code's and VASP's mean charges of an element differed by 0.01 e in the median, and by about 0.3 e at most, in perchlorates, where our DFT code's match a calculation with all the electrons."}, "notes": ["A Bader charge is not an oxidation state: in a salt it's usually smaller, and in an alloy it also counts how the atoms share the space.", "Our own script averages the atoms' charges, and gives any maximum of the density on a bond between two like atoms of a non-metal or metalloid to those atoms.", "The remaining notes are on the crystal's structure and ground state.", "In our tests on five chlorides and bromides, the gap in r²SCAN with a U was up to 1.5 eV too narrow. We have tested no fluoride, whose gap may be several eV too narrow.", "r²SCAN+U can choose the wrong magnetic order, or give one to a crystal that really has none."], "caution": "The crystal's structure or ground state is in some doubt; see the notes after the results.", "values": {"mean_charges_e": {"Na": 0.9, "Mn": 1.64, "Ge": 1.55, "F": -0.83}, "mean_basin_volumes_Å3": {"Na": 8.4, "Mn": 10.6, "Ge": 15.0, "F": 15.6}}, "structure": {"cell": {"a": 5.734, "c": 14.333}, "sites": [["Na", "3a", 0, 0, 0], ["Na", "3a", 0, 0, 0.5012], ["Mn", "3a", 0, 0, 0.716], ["Ge", "3a", 0, 0, 0.2179], ["F", "9b", 0.0661, 0.7073, 0.7877], ["F", "9b", 0.0549, 0.3871, 0.2858]], "relaxed_in": "r²SCAN+U (U = 1.7 eV on Mn)", "starting_structure": "a calculated one from the Alexandria database"}, "ground_state": {"method": "r²SCAN+U", "program": "our DFT code", "energy_above_hull_meV_per_atom": 143, "magnetic_order": "ferromagnetic", "kind_of_order_is_decided_in_this_method": false}, "notes_on_the_results": {"notes": ["The remaining notes are on the crystal's structure and ground state.", "The magnetic order is undecided, since the lowest states are too close to rank with confidence.", "The gap depends on the order: in r²SCAN+U and on the same k-points, another state, with opposed spins and no net moment, has a gap that is 0.43 eV wider."]}, "run_times": {"this_property": ["Our DFT code, r²SCAN+U single point with Bader charges (10 atoms, 400 k-points, spin-polarised): 13 s on 16 vCPUs (AMD EPYC)."]}}